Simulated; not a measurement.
{"formula": "Mg3PN", "space_group": "Pm-3m", "property": "relaxed structure and formation energy", "method": {"name": "r²SCAN", "program": "dft", "known_error": "On compounds other than oxides and halides in our tests, it missed measured formation enthalpies by 0.06 eV per atom and volumes by 1.6% on average. Its competing phases and elements may have used any of our builds. Put on one zero, their energies agreed within 0.13 meV per atom in nine of ten, but about one magnetic run in fifty ended in another state."}, "notes": ["A learned potential took the relaxation's first steps, and DFT finished it. No distortion of lower symmetry was looked for, except any that an order of spins or orbitals brings, so the crystal may be unstable against one.", "The hull is built from a list of measured and predicted phases of these elements, in the same method. Most of those were relaxed by a learned potential and then loosely by DFT, which in a few left the potential's cell as it was.", "The formation energy is relative to hcp Mg, black P (measured enthalpies usually start from red P or else from white P, which lies higher) and N₂ molecules.", "The gap in r²SCAN is typically 20 to 30% too narrow, by our tests."], "structure": {"cell": {"a": 4.152}, "sites": [["Mg", "3c", 0, 0.5, 0.5], ["P", "1a", 0, 0, 0], ["N", "1b", 0.5, 0.5, 0.5]], "relaxed_in": "r²SCAN", "before_relaxation": {"source": "a calculated one from the Open Quantum Materials Database", "space_group": "Pm-3m", "cell": {"a": 4.159}, "sites": [["Mg", "3c", 0, 0.5, 0.5], ["P", "1a", 0, 0, 0], ["N", "1b", 0.5, 0.5, 0.5]]}}, "values": {"formation_energy_eV_per_atom": -0.879, "energy_above_hull_meV_per_atom": 14, "cohesive_energy_eV_per_atom": 3.54, "band_gap_eV": 2.2, "gap_is_direct": true, "least_direct_gap_eV": 2.2, "density_g_per_cm3": 2.74, "volume_Å3_per_atom": 14.31, "magnetic_order": "none", "dimensions_of_bonding": 3, "is_polar": false, "nearest_neighbours_Å": {"Mg–N": 2.08, "Mg–P": 2.94}, "neighbours": {"Mg": "2 N at 2.08 Å (180° apart), 8 Mg at 2.94 Å and 4 P at 2.94 Å [MgN₂P₄ octahedron, uneven bonds]", "P": "12 Mg at 2.94 Å", "N": "6 Mg at 2.08 Å"}, "lowest_mixture_of_other_formulas": [{"formula": "Mg3N2", "space_group": "Ia-3", "share_of_atoms": 0.5, "formation_energy_eV_per_atom": -0.922, "structure_is_from": "the Materials Project"}, {"formula": "Mg3P2", "space_group": "Ia-3", "share_of_atoms": 0.5, "formation_energy_eV_per_atom": -0.824, "structure_is_from": "the Materials Project"}], "energy_above_that_mixture_meV_per_atom": -6}, "notes_on_the_results": {"notes": ["Through its 4 P and 2 N, Mg shares faces with 8 Mg, edges with 4 Mg, and corners with 22 Mg (Mg–N/P–Mg 120 to 180°).", "The crystal lies 14 meV per atom above another structure of this formula, one built by analogy with a form of Ca₃AsN, in space group Pnma. That structure has a formation energy of −0.893 eV per atom and 14.4 Å³ per atom, and is listed with 20 atoms in its primitive cell. On its own mesh of k-points, that structure's gap is 2.0 eV in r²SCAN.", "The relaxed crystal is itself among the listed phases, one built by analogy with a form of Mg₃AsN.", "No moments survive from a start with parallel spins.", "The band gap is direct, at Γ."]}, "run_times": {"relaxation_and_ground_state": ["The learned potential PET-MAD, first guess at the structure, which DFT may not use (5 atoms): 10 s on 4 vCPUs (AMD EPYC).", "r²SCAN single point (5 atoms, 128 k-points, spin-polarised): 5 s on 4 vCPUs (AMD EPYC).", "r²SCAN relaxation, 3 runs (5 atoms): from 5 s to 6 s (both of those: 128 k-points, 4 steps) on 4 vCPUs (AMD EPYC), summing to 16 s.", "r²SCAN single point with band energies, 2 runs (5 atoms, 128 k-points): 4 s (bands at 48 k-points) and 4 s (bands at 2 k-points) on 4 vCPUs (AMD EPYC).", "Together these used 2.6 vCPU-minutes."]}}